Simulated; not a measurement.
{"formula": "BaAg2SiTe2Se2", "space_group": "C2", "property": "electric field gradients and quadrupole couplings", "method": {"name": "r²SCAN+rVV10", "program": "dft", "known_error": "In our tests on 74 crystals, 83 quadrupole couplings of various elements lay typically 10% from the measured ones, and within 25% four times in five, though small ones can be far off."}, "notes": ["The gradients are for atoms at rest. Vzz is the tensor's principal value of largest size. A coupling is the size of eQVzz/h, for the isotope's tabulated quadrupole moment Q (Stone, IAEA, INDC(NDS)-0833, 2021).", "Spin–orbit coupling is left out, which can move the gradients at and beside Te. In our tests it moved some heavy elements' by next to nothing, and Bi's in Bi₂Se₃ by over half.", "The remaining notes are on the crystal's structure and ground state.", "r²SCAN+rVV10 puts Cu's and Ag's filled d levels too high, so such a compound's gap is typically 0.6 to 1.1 eV too narrow, and can close."], "caution": "The crystal's structure or ground state is in some doubt; see the notes after the results.", "values": {"sites": {"Ag": {"Vzz_1e21_V_per_m2": -11.7, "asymmetry": 0.46}, "Ba": {"Vzz_1e21_V_per_m2": -3.38, "asymmetry": 0.06, "Vzz_axis": "at 89° to its shortest bond (to Se)", "isotope": "137Ba", "quadrupole_coupling_size_MHz": 19.3, "highest_NQR_line_MHz": 9.64}, "Si": {"Vzz_1e21_V_per_m2": 0.87, "asymmetry": 0.2}, "Te": {"Vzz_1e21_V_per_m2": 38.5, "asymmetry": 0.75}, "Se": {"Vzz_1e21_V_per_m2": 23.9, "asymmetry": 0.75}}}, "structure": {"cell": {"a": 11.036, "b": 7.251, "c": 7.378, "beta": 129.51}, "sites": [["Ag", "4c", 0.3192, 0, 0.3288], ["Ba", "2a", 0, 0.5458, 0], ["Si", "2b", 0, 0.9885, 0.5], ["Te", "4c", 0.1451, 0.1965, 0.8532], ["Se", "4c", 0.1677, 0.8161, 0.4886]], "relaxed_in": "r²SCAN+rVV10", "starting_structure": "a calculated one from the Open Quantum Materials Database"}, "ground_state": {"method": "r²SCAN+rVV10", "program": "dft", "energy_above_hull_meV_per_atom": 47, "magnetic_order": "none"}, "notes_on_the_results": {"notes": ["The remaining notes are on the crystal's structure and ground state.", "The crystal's relaxation moved far from the starting structure."]}, "run_times": {"this_property": ["r²SCAN+rVV10 single point with electric field gradients (8 atoms, 180 k-points): 51 s on 4 vCPUs (Intel Xeon)."]}}